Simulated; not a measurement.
{"step": "NiCp2* → Ni(Cp)* + (Cp)*", "covered_by": "Ni*, 12 in the cell, or 7.8 a nm²", "abbreviations": {"Cp": "cyclopentadienyl, C5H5"}, "face": "NiSi(111)", "about": "Part of a network of reactions for the thermal atomic layer deposition of NiSi on itself. The slab was cut from the crystal at rev-vdW-DF2's lattice (a = 5.156, b = 3.364, c = 5.600 Å), and is 8.2 Å thick, with its lowest 57% of atoms held and Ni and Si outermost. In rev-vdW-DF2 it had the lowest surface energy, by only 1 to 3%, of 39 endings of 9 low-index faces that aren't polar, each in its smallest cell, at chemical potentials midway between those of the film's equilibria with its two neighbouring solids. In rev-vdW-DF2's tests of this slab with Cl, CO and an adatom, a finer k-mesh than the energies' moved an energy of adsorption by up to 0.01 eV (0.8%), a wider cell (where the site was the same) by 0.009 eV (0.7%), and more held layers by 0.03 eV (2.3%), where the percentages are of those energies' mean size.", "method": "Plane-wave PAW DFT in our DFT code. rev-vdW-DF2 made the structures and vibrations, from starts that learned potentials proposed, and r²SCAN+rVV10, optB88-vdW and RPBE are single points on those structures. optB88-vdW is close kin to rev-vdW-DF2, so their agreement shows little. RPBE has no dispersion, so it binds large fragments too weakly, to the slab and to each other. A star marks what is adsorbed. Energies are electronic, with no zero-point energy unless they say so. PET-MAD ran with D3 dispersion. The slab is Ni56Si64, with its lowest 68 atoms held, in a cell of 1.54 nm² by 27.5 Å, with a dipole correction. Its k-mesh is 2×2 shifted for structures and 3×3 shifted for energies, which are extrapolated from a Gaussian smearing of 0.2 eV. Each energy had a search for lower electronic states. rev-vdW-DF2's also tested for a magnet, and the other methods have spin only where it found one. But r²SCAN+rVV10, which favours magnets, was tried with spin on this layer in any case. In a bond or a structure the slab's atoms are marked (s) and the layer's (l), and z is from the slab's highest atom under the layer alone. Atoms count as bonded within 1.22 times the sum of their covalent radii plus 0.1 Å, and hollows of different stacking aren't told apart. Wavenumbers are with the slab held still, so by the reduced mass the stretch of a bond to one of its atoms is too low, by up to about half where that atom is much the lighter. The layer is held still too, so the stretch of a heavy atom's bond to one of its light atoms can be several times too low. The layer serves as the surface. Its atoms stay near their places in the lowest arrangement found in which all touch the slab, and none of the slab's moves by over about 1.8 Å. Each energy is taken against that layer alone. Whatever the equation names is added to the whole layer. Whether such a layer would form, or last at a process's temperature, isn't tested here. Each reactant and product is at its lowest found, in a cell of its own with the whole layer. But NiCp2* was sought by landing the free molecule, so a lower form may lie behind a barrier. A path may pass through such a form, and the values still count from the given one.", "the_layer_alone_in_rev-vdW-DF2": {"copies_by_their_bonds": {"Ni to 4 Ni and 4 Si": 4, "Ni to 1 Ni and 4 Si": 4, "Ni to 2 Ni and 3 Si": 4}, "contacts_of_bonding_length_between_copies": {"Ni–Ni": 12}, "it_rebuilds_the_face": "It moves atoms of the slab by up to about 1.1 Å."}, "search": "The learned potential PET-MAD began 32 scans, and refined the lowest. Another search began from a low pose of NiCp2* that DFT had relaxed. DFT tried only the lowest few paths, and a lower one may exist. Moves between sites are taken to be faster than the step.", "known_errors": ["Against 15 barriers of small molecules on Ru, Rh, Ir and NiAl, derived from measurements (three are those of functionals that match molecular beams, one of them RPBE), the mean absolute error was 0.41 eV (46% of the mean size) in rev-vdW-DF2, 0.50 (55%) in r²SCAN+rVV10, 0.35 (39%) in optB88-vdW and 0.16 (18%) in RPBE. On average rev-vdW-DF2 put the 7 from the gas 0.56 eV (77%) too low, the 5 splittings on the surface 0.29 eV (31%) too low and the 3 recombinations 0.28 eV (22%) too high. In rev-vdW-DF2, 29 differences between them of over 0.2 eV (0.87 on average) were 58% off, and 86% had the right sign. So rev-vdW-DF2 missed our pass mark (0.2 eV and 25%, with differences under 50% off and 85% right in sign). RPBE met it. Trends between faces are barely tested. No measured case had a halogen, a precursor or a large ligand, or was on Mo or a silicide.", "In all 26 whole reactions that were checked against tabulated enthalpies (of metal halides, carbonyls and RuO₄), all four methods put the way from the gaseous precursor to the film too far uphill, by a mean 1.6 to 1.9 eV a molecule (47% to 57% of the mean size). Their spread doesn't show this error, and how it's shared among the steps is unknown.", "That check is of clean faces. Among spectators only two values were checked, water's binding among O on Ru and CO's barrier to burning among O on Rh (with 0.44 of a layer, against the measured 0.5), and the mean absolute error was 0.18 eV (20% of the mean size) in rev-vdW-DF2, 0.33 (37%) in r²SCAN+rVV10, 0.18 (21%) in optB88-vdW and 0.27 (30%) in RPBE. These are too few for a pass.", "A lower arrangement may exist. A fragment that is no step's reactant has seldom had such a start.", "Of 161 random states and tops on covered faces, a search twice as long from another seed found one lower by over 0.1 eV for 29 (18%), by 1.12 eV at most, and only a higher one for 25. It found one for 1 of the 2 that had none.", "In 14 random cases with no spin in the narrower cells, VASP's r²SCAN+rVV10 gave the saddles' heights over their two ends within 0.008 eV of this program's on average (1.0% of their mean size), and 0.04 eV at worst."], "outcome": "The top is a saddle that was converged on DFT's forces, with a negative curvature along its mode. DFT relaxations from its two sides gave the structures before and after it. Those could stop at 0.05 eV/Å, so either may be a shelf and no true minimum.", "top_above_the_reactants_eV": {"covered": {"rev-vdW-DF2": 0.05, "r²SCAN+rVV10": 0.07, "optB88-vdW": 0.02, "RPBE": -0.01, "range": "0.08 eV, of values near zero (0.05 eV without RPBE)"}, "clean": {"rev-vdW-DF2": 1.35, "r²SCAN+rVV10": 1.48, "optB88-vdW": 1.35, "RPBE": 1.57}}, "top_above_the_free_molecule_eV": {"covered": {"rev-vdW-DF2": -3.28, "r²SCAN+rVV10": -3.29, "optB88-vdW": -3.21, "RPBE": -1.05, "range": "2.24 eV, 83% of their mean size (0.08 eV without RPBE)", "signs": "agree"}, "clean": {"rev-vdW-DF2": -0.56, "r²SCAN+rVV10": -0.29, "optB88-vdW": -0.56, "RPBE": 0.9}}, "rise_of_the_top_from_the_clean_face_eV": {"rev-vdW-DF2": -2.72, "r²SCAN+rVV10": -3.01, "optB88-vdW": -2.65, "RPBE": -1.95, "range": "1.06 eV, 41% of their mean size (0.36 eV without RPBE)", "signs": "agree"}, "rates": {"about": "By transition-state theory, at kT/h over the highest in free energy of the top and the two sides, with no tunnelling, diffusion or count of equivalent paths. Where two fragments meet, a constant is per site, and is to be multiplied by both coverages. The adsorbate's atoms vibrate harmonically on a rigid slab, with imaginary modes and those under 50 cm⁻¹ raised to that, which understates the entropy of what is loosely bound. They leave out the layer's own vibrations and the entropy of its arrangements. The products apart have no energy here, so no rise to them is counted.", "°C": [200, 300, 400], "forward": {"rev-vdW-DF2_zero_point_change_to_the_top_eV": -0.01, "rev-vdW-DF2_prefactor_over_the_top_at_300_°C_per_s": "8.4e+12", "log10_rate_constant_per_s": {"rev-vdW-DF2": [12.5, 12.6, 12.6], "r²SCAN+rVV10": [12.2, 12.4, 12.5], "optB88-vdW": [12.8, 12.9, 12.9], "RPBE": [13.0, 13.1, 13.1], "range": [0.8, 0.7, 0.6], "range_without_RPBE": [0.6, 0.5, 0.4]}}, "from_the_gas": {"about": "Of an ideal gas that is trapped at every collision, and then either leaves or takes this step, on 15 sites a nm².", "collisions_per_site_and_s_at_10_Pa": [5900.0, 5300.0, 4900.0], "log10_chance_per_collision": {"rev-vdW-DF2": [0.0, 0.0, 0.0], "r²SCAN+rVV10": [0.0, 0.0, 0.0], "optB88-vdW": [0.0, 0.0, 0.0], "RPBE": [0.0, 0.0, 0.0], "range": [0.0, 0.0, 0.0], "range_without_RPBE": [0.0, 0.0, 0.0]}}}, "in_rev-vdW-DF2": {"apart": {"NiCp2*": "Ni to 2 Ni and 2 Si; C to 1 Ni (×6)"}, "along_the_path": {"before": {"eV_against_the_top_on_the_structures_mesh": -0.05, "parting_Ni1–C18_Å": 2.12, "bonded": "Ni to 2 Ni and 2 Si; C to 1 Ni (×6)"}, "top": {"eV_against_the_top_on_the_structures_mesh": 0.0, "parting_Ni1–C18_Å": 2.31, "bonded": "Ni to 3 Ni and 2 Si; C to 1 Ni (×5)"}, "after": {"eV_against_the_top_on_the_structures_mesh": -0.13, "parting_Ni1–C18_Å": 3.26, "bonded": "Ni to 2 Ni and 2 Si; C to 1 Ni (×5)"}}, "at_the_top": {"bonds_to_the_slab_Å": {"Ni1–Si(s)": [2.32, 2.45], "Ni1–Ni(s)": [2.46], "Ni1–Ni(l)": [2.71, 2.74], "C8–Ni(l)": [2.05], "C10–Ni(l)": [2.05], "C12–Ni(l)": [2.14], "C14–Ni(l)": [2.05], "C20–Ni(l)": [2.13]}, "own_bonds_Å": {"C2–C4": 1.41, "Ni1–C6": 2.23, "C4–C6": 1.44, "C6–C8": 1.45, "C2–C10": 1.43, "C8–C10": 1.47, "C12–C14": 1.47, "C14–C16": 1.42, "Ni1–C18": 2.31, "C16–C18": 1.42, "C12–C20": 1.42, "C18–C20": 1.45}, "bader_charge_e": -0.51, "bader_charges_e": {"Ni1": 0.15, "C2": -0.05, "C4": -0.08, "C6": -0.17, "C8": -0.13, "C10": -0.14, "C12": -0.12, "C14": -0.15, "C16": -0.06, "C18": -0.13, "C20": -0.12}, "work_function_eV": {"the_layer_alone": 4.9, "with_it": 4.3}, "wavenumbers_cm-1": "71i 53 75 87 100 107 125 139 145 158 186 270 277 310 336 569 576 591 593 658 678 684 702 707 748 782 788 801 804 822 839 846 853 945 959 972 986 1027 1031 1040 1046 1059 1082 1228 1235 1296 1301 1313 1316 1374 1381 1386 1392 3051 3054 3066 3085 3100 3115 3120 3125 3136 3169", "structure_Å": "Ni1 0.00 0.00 1.07; C2 -1.27 -2.90 2.63; H3 -2.31 -3.21 2.79; C4 -0.79 -1.59 2.76; H5 -1.40 -0.76 3.09; C6 0.63 -1.59 2.51; H7 1.36 -0.85 2.86; C8 1.02 -2.95 2.25; H9 2.01 -3.34 2.50; C10 -0.19 -3.78 2.34; H11 -0.16 -4.84 2.62; C12 -1.84 3.09 2.21; H13 -2.79 3.62 2.22; C14 -0.53 3.75 2.20; H15 -0.39 4.83 2.30; C16 0.43 2.77 2.59; H17 1.48 2.98 2.79; C18 -0.22 1.52 2.80; H19 0.21 0.76 3.45; C20 -1.64 1.74 2.61; H21 -2.43 1.08 2.97; Si(s) 0.91 -0.60 -1.12; Ni(s) -1.43 -0.21 -0.91; Si(s) 0.06 1.61 -0.60; Ni(l) -1.94 1.81 0.50; Ni(l) 1.18 -2.34 0.29; Ni(l) -0.73 -4.18 0.41; Ni(l) -0.01 3.72 0.22"}}, "notes": ["NiCp2* is bound differently on the clean face (C to 1 Si (×2)), so the two faces' values are of unlike states.", "On the clean face, the saddle's mode hardly changes the reacting Ni–C distance, so it's mainly another motion, such as a turn, a slide or an approach to the slab.", "The two faces' tops are bound in unlike ways, so their difference includes a change of path."], "doubts": ["Some of these results are doubtful; see the notes after them."], "notes_on_the_results": {"doubts": ["NiCp2* has a ring that lies on the surface, and holds its Ni by only one carbon, so it's well on the way to splitting."]}, "run_times": ["a search for a fragment's layers with the learned potential PET-MAD (157 atoms): 8,563 s on 16 vCPUs (AMD EPYC).", "anneals by molecular dynamics, and relaxations with a learned potential, and not DFT (132 atoms): 110 s on one shared H100.", "relaxations with a learned potential, and not DFT (132 atoms): 2 s on one shared H100.", "rev-vdW-DF2 relaxation of a slab in our DFT code, 4 runs (132 atoms): 207 to 671 s each on 16 vCPUs (AMD EPYC, Intel Xeon).", "rev-vdW-DF2 single point on a slab in our DFT code, with a search for lower electronic states, 3 runs (132 atoms): 91 to 1,531 s each on 16 vCPUs (Intel Xeon).", "a search for a fragment's poses with the learned potential PET-MAD (153 atoms): 1,126 s on 16 vCPUs (AMD EPYC).", "a search for a step's saddles with the learned potential PET-MAD, 2 runs (153 atoms): 4,044 to 4,376 s each on 16 vCPUs (AMD EPYC, Intel Xeon).", "rev-vdW-DF2 search for a saddle and its ends in our DFT code, with the learned potential PET-MAD choosing the steps, 2 runs (153 atoms): 1,647 to 10,445 s each on 16 vCPUs (AMD EPYC, Intel Xeon).", "r²SCAN+rVV10 single point on a slab in our DFT code, with a search for lower electronic states, 2 runs (132 to 153 atoms): 255 to 750 s each on 16 vCPUs (AMD EPYC, Intel Xeon).", "optB88-vdW single point on a slab in our DFT code, with a search for lower electronic states, 2 runs (132 to 153 atoms): 203 to 206 s each on 16 vCPUs (Intel Xeon).", "RPBE single point on a slab in our DFT code, with a search for lower electronic states, 2 runs (132 to 153 atoms): 84 to 143 s each on 16 vCPUs (AMD EPYC, Intel Xeon).", "r²SCAN+rVV10 single point on a slab in our DFT code, with a search for lower electronic states, 2 runs (132 to 153 atoms): 396 to 675 s each on 32 vCPUs (AMD EPYC).", "a run of our DFT code that needed more memory (153 atoms): 793 s on 16 vCPUs (AMD EPYC).", "rev-vdW-DF2 single point on a slab in our DFT code, with a search for lower electronic states (153 atoms): 463 s on 32 vCPUs (AMD EPYC).", "rev-vdW-DF2 force constants of an adsorbate by finite differences in our DFT code, 4 runs (153 atoms): 892 to 2,146 s each on 16 vCPUs (AMD EPYC, Intel Xeon)."]}